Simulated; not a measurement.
{"material": "amorphous Hf₄₆Al₃₀Si₂₄ oxide", "family": "amorphous high-κ oxides", "design": {"base": "Hf", "second": "Al", "second_percent": 30, "third": "Si", "third_percent": 24, "fourth": null, "fourth_percent": 0, "nitrogen": 0}, "nominal_atomic_percent": {"Al": 10.53, "Hf": 16.14, "O": 64.91, "Si": 8.42}, "method": "One cell of this glass, which learned potentials quenched from the melt and DFT then relaxed. One cell's values scatter about the glass's. Springs kept the hot anions from pairing. So fast a quench leaves more disorder than a real glass has, and the composition may really crystallise or unmix. VASP then calculated the cells in r²SCAN+rVV10 at one k-point, without spin. A cell counts as relaxed if no force is over 0.15 eV/Å. A learned potential proposes how the ions follow a strain or a field, and directions in which it slides are pinned. That can leave one cell's modulus a fifth too high. The moduli are Voigt's averages, an upper bound. Neighbours are counted within 1.32 times the cation's usual distance to its three nearest anions, and their means are over the cations. The mean bond length averages each kind of bond's median. The formation energy is from the elements' crystals and molecules, whose runs had their own cutoff and k-meshes, with no correction. The electrons' responses are plain r²SCAN's. The spectrum is of independent electrons on a finer mesh, with the empty bands raised by HSE06's shift. Tauc's line is fitted where α is 30,000 to 200,000 per cm, and no gap is given where it ends well below the cells' lowest transitions. The index is at 633 nm, from ε∞ in a finite field, with that spectrum's dispersion.", "check_against_measurements": {"summary": "Against measurements on dense films and bulk glasses of oxides and oxynitrides, this method's mean error, and its root-mean-square error in a change, were: density 1% low and 5% (45 cases); Young's modulus 18% low and 21% (29 cases); index 1% high and 3% (34 cases); dielectric constant κ 3% low and 37% (76 cases); Tauc gap 13% low and 23% (31 cases, and 1 with no value). Over amorphous materials of all sorts, they were 1% high and 2% for 50 bond lengths, and 1% high and 13% for 53 coordination numbers. No formation energy or thermal conductivity was compared.", "properties": {"density": {"bar": "met", "least_change_taken_as_resolved": "12%"}, "Young's modulus": {"bar": "missed, with an error in a change of 21% (23% among films), against a bar of 11% and 64% for predicting no change", "least_change_taken_as_resolved": "26%"}, "refractive index": {"bar": "missed, with an error in a change of 4.1% among films, against a bar of 3.5% and 19% for predicting no change", "least_change_taken_as_resolved": "7%"}, "dielectric constant κ": {"bar": "missed, with an error in a change of 37% (45% among films), against a bar of 15% and 90% for predicting no change", "least_change_taken_as_resolved": "57%"}, "Tauc gap": {"bar": "missed, with an error in a change of 23%, against a bar of 9% and 39% for predicting no change", "least_change_taken_as_resolved": "26%"}, "mean bond length": {"bar": "missed, with an error in a change of 2.7% among films, against a bar of 2% and 22% for predicting no change", "least_change_taken_as_resolved": "4%"}, "mean coordination number": {"bar": "missed, with an error in a change of 13% (15% among films), against a bar of 10% and 69% for predicting no change", "least_change_taken_as_resolved": "17%"}}}, "atoms_in_the_cell": {"Al": 10, "Hf": 16, "O": 63, "Si": 8}, "density_g_per_cm3": 6.053, "youngs_modulus_gpa": 123.316, "mean_coordination": 5.235, "mean_bond_length_angstrom": 1.946, "formation_energy_ev_per_atom": -3.365, "bulk_modulus_gpa": 101.53, "shear_modulus_gpa": 47.518, "failures": [], "structure_from_the_learned_potential": {"cubic_cell_side_angstrom": 10.631, "positions_angstrom": {"Al": [[6.141, 6.823, 4.236], [4.978, 0.514, 7.344], [9.735, 3.297, 5.509], [2.897, 4.621, 9.416], [1.34, 2.21, 0.055], [3.352, 7.694, 9.631], [6.346, 2.308, 1.783], [2.598, 9.679, 0.657], [2.102, 2.157, 4.981], [7.672, 4.042, 3.917]], "Hf": [[0.412, 5.513, 0.862], [3.603, 5.967, 6.177], [1.977, 0.285, 8.26], [7.276, 9.718, 8.651], [9.424, 2.776, 1.756], [10.439, 10.294, 5.768], [7.711, 5.635, 1.276], [9.332, 7.142, 3.832], [0.727, 5.439, 7.618], [6.176, 3.738, 6.449], [5.487, 8.676, 1.205], [3.708, 6.153, 2.198], [4.27, 1.365, 10.219], [5.866, 6.358, 9.275], [9.407, 2.124, 8.273], [1.159, 5.296, 4.021]], "O": [[2.981, 7.319, 7.864], [3.592, 1.433, 8.359], [2.322, 0.733, 10.558], [3.073, 5.99, 4.059], [7.283, 7.998, 4.941], [2.688, 4.621, 7.659], [1.352, 5.564, 9.652], [5.095, 8.213, 9.464], [1.587, 1.079, 6.344], [6.929, 4.77, 10.12], [8.659, 9.491, 6.816], [2.279, 9.143, 9.583], [10.175, 3.9, 7.316], [0.84, 3.418, 4.848], [3.378, 7.911, 0.916], [6.006, 2.444, 0.024], [0.279, 3.572, 0.419], [4.36, 10.294, 0.722], [9.074, 9.883, 2.061], [9.217, 6.033, 10.381], [1.555, 9.787, 2.025], [7.354, 3.025, 8.205], [8.006, 3.984, 5.722], [8.466, 7.513, 1.83], [3.939, 5.914, 10.003], [7.738, 1.323, 2.173], [9.56, 1.586, 6.358], [1.522, 6.044, 5.906], [6.124, 6.74, 0.723], [10.18, 6.986, 8.068], [8.609, 0.428, 8.891], [5.432, 5.656, 5.33], [10.109, 8.562, 4.833], [3.588, 7.924, 5.593], [6.086, 3.299, 4.31], [9.125, 2.977, 3.767], [0.015, 0.378, 3.968], [0.585, 1.67, 9.052], [9.898, 5.536, 4.787], [0.431, 1.514, 1.637], [5.417, 1.978, 6.542], [9.639, 8.537, 10.244], [4.805, 2.02, 2.471], [4.743, 4.538, 2.489], [3.511, 3.279, 4.694], [7.453, 5.824, 3.459], [7.329, 3.737, 2.018], [7.942, 10.518, 4.532], [0.344, 6.747, 2.692], [2.955, 3.122, 10.338], [8.601, 2.724, 10.395], [7.652, 7.501, 8.774], [6.252, 9.878, 6.694], [5.349, 5.185, 7.737], [5.115, 7.476, 2.955], [3.65, 9.937, 7.259], [1.308, 9.254, 6.907], [5.735, 0.349, 8.983], [2.33, 1.252, 3.508], [2.003, 5.023, 1.97], [7.267, 9.284, 0.16], [6.444, 9.722, 2.607], [9.51, 4.805, 1.979]], "Si": [[2.839, 8.613, 6.814], [1.118, 0.492, 2.79], [7.479, 9.438, 5.695], [7.189, 3.212, 9.79], [4.634, 3.265, 3.526], [8.67, 8.842, 0.895], [7.794, 10.506, 2.908], [9.204, 7.242, 9.277]]}}, "structure_relaxed_by_dft": {"cubic_cell_side_angstrom": 10.614, "positions_angstrom": {"Al": [[6.135, 6.808, 4.231], [4.956, 0.512, 7.34], [9.723, 3.288, 5.506], [2.888, 4.614, 9.392], [1.335, 2.204, 0.056], [3.338, 7.676, 9.61], [6.338, 2.315, 1.782], [2.593, 9.66, 0.662], [2.104, 2.157, 4.997], [7.672, 4.039, 3.914]], "Hf": [[0.412, 5.519, 0.847], [3.6, 5.935, 6.154], [1.967, 0.282, 8.26], [7.249, 9.7, 8.641], [9.415, 2.778, 1.752], [10.417, 10.282, 5.761], [7.697, 5.63, 1.269], [9.312, 7.13, 3.823], [0.725, 5.441, 7.581], [6.167, 3.728, 6.433], [5.475, 8.66, 1.217], [3.707, 6.132, 2.179], [4.266, 1.358, 10.213], [5.849, 6.348, 9.252], [9.383, 2.128, 8.268], [1.158, 5.282, 3.997]], "O": [[2.975, 7.296, 7.846], [3.58, 1.423, 8.349], [2.316, 0.725, 10.54], [3.083, 5.952, 4.045], [7.273, 7.986, 4.933], [2.673, 4.602, 7.636], [1.351, 5.57, 9.624], [5.083, 8.201, 9.444], [1.577, 1.07, 6.337], [6.916, 4.773, 10.096], [8.641, 9.472, 6.822], [2.264, 9.119, 9.57], [10.156, 3.894, 7.315], [0.843, 3.411, 4.858], [3.365, 7.891, 0.91], [5.998, 2.445, 0.025], [0.286, 3.575, 0.419], [4.349, 10.273, 0.731], [9.072, 9.881, 2.053], [9.203, 6.031, 10.357], [1.562, 9.765, 2.043], [7.336, 3.021, 8.185], [8.004, 3.983, 5.72], [8.447, 7.508, 1.825], [3.933, 5.896, 9.996], [7.73, 1.33, 2.167], [9.533, 1.579, 6.354], [1.527, 6.041, 5.878], [6.106, 6.729, 0.718], [10.161, 6.98, 8.036], [8.582, 0.433, 8.892], [5.443, 5.629, 5.318], [10.075, 8.562, 4.816], [3.603, 7.894, 5.578], [6.09, 3.28, 4.296], [9.125, 2.981, 3.76], [0.005, 0.393, 3.963], [0.576, 1.669, 9.046], [9.884, 5.529, 4.788], [0.443, 1.515, 1.634], [5.396, 1.97, 6.528], [9.618, 8.534, 10.215], [4.797, 2.002, 2.466], [4.743, 4.511, 2.475], [3.514, 3.285, 4.708], [7.448, 5.815, 3.453], [7.33, 3.736, 2.014], [7.938, 10.511, 4.537], [0.341, 6.742, 2.684], [2.947, 3.115, 10.316], [8.594, 2.739, 10.377], [7.63, 7.489, 8.756], [6.232, 9.863, 6.688], [5.324, 5.162, 7.723], [5.107, 7.45, 2.952], [3.64, 9.915, 7.245], [1.304, 9.229, 6.889], [5.719, 0.354, 8.978], [2.331, 1.269, 3.512], [1.996, 5.011, 1.97], [7.247, 9.266, 0.16], [6.45, 9.697, 2.611], [9.499, 4.81, 1.971]], "Si": [[2.835, 8.591, 6.791], [1.12, 0.496, 2.796], [7.465, 9.425, 5.693], [7.175, 3.213, 9.772], [4.627, 3.248, 3.526], [8.656, 8.838, 0.892], [7.793, 10.498, 2.909], [9.186, 7.237, 9.247]]}}, "run_times": ["melt and quench on the learned potential PET-MAD-S 1.6 (with VASP's single points, to correct its pressure), 6 runs (97 to 102 atoms): 6,337 to 9,106 s each on 4 vCPUs (AMD EPYC).", "r²SCAN+rVV10 relaxation in VASP, 6 runs (97 to 102 atoms): 347 to 2,304 s each on 16 vCPUs (AMD EPYC).", "r²SCAN response to a field in VASP, 4 runs (97 to 102 atoms): 776 to 2,082 s each on 16 vCPUs (AMD EPYC, Intel Xeon).", "r²SCAN+rVV10 force constants in VASP, 4 runs (97 to 102 atoms): 607 to 708 s each on 16 vCPUs (AMD EPYC).", "r²SCAN+rVV10 elastic constants in VASP, 6 runs (97 to 102 atoms): 902 to 1,260 s each on 16 vCPUs (AMD EPYC).", "HSE06 levels in VASP, 4 runs (97 to 102 atoms): 180 to 250 s each on 16 vCPUs (AMD EPYC).", "r²SCAN optical spectrum in VASP, 4 runs (97 to 102 atoms): 589 to 677 s each on 16 vCPUs (AMD EPYC, Intel Xeon).", "r²SCAN response to a field in VASP (again, by damped steps, as the Born charges had missed their sum rule) (100 atoms): 2,963 s on 16 vCPUs (AMD EPYC)."]}